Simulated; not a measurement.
{"formula": "Zr6CrBi2", "space_group": "P-62m", "property": "orbital make-up of the electronic states", "method": {"name": "r²SCAN, with Löwdin's projections of the states", "program": "our DFT code", "known_error": "In our tests on 61 crystals, our DFT code and VASP agreed within 0.05 eV on a centre and 1 point on a share nine times in ten, but another choice of orbitals often changes a share by 10 to 60% of itself, and typically moves a centre by 0.1 eV, or by 0.3 for an early metal's d and 0.7 for a metal's p."}, "notes": ["Our DFT code projects the states on free atoms' orbitals, made orthogonal by Löwdin's method, and our own script averages over energy, so counts and shares are approximate.", "A shell's centre is the mean energy of the middle 80% of its filled states, over all its element's atoms, and its marks are the means around their 10% and 90% points. Its count includes its share of the bonds, so a formally empty shell has one too.", "Energies are from the Fermi level, and states are counted down to −17 eV. A shell may have gaps between its marks, so its centre is a mean and needn't be a level. Weight in a distant band can pull a mark far out, and the centre too.", "Densities of states are of both spins, and are converged to about 5%, except beside narrow peaks and in dips. Those at the Fermi level are averaged over about 0.1 eV, so beside a steep edge they take in its tail.", "The rest of the states lies in shells that aren't named, such as most elements' outer s, or in no orbital, as between the atoms. Most metals' empty p shells aren't projected on, so their neighbours' counts and shares take in part of that weight.", "These states are calculated without spin–orbit coupling, which would split Bi 6p.", "The remaining notes are on the crystal's structure and ground state.", "r²SCAN puts the magnetic metals Cr, Fe and Co too low in energy beside many of their compounds, so one that has been made can seem unstable, most of all where that element is among its competing phases.", "r²SCAN can give a metal moments that are too large, or that the real one lacks, and can choose the wrong order."], "caution": "The crystal's structure or ground state is in some doubt; see the notes after the results.", "structure": {"cell": {"a": 7.868, "c": 3.831}, "sites": [["Zr", "3f", 0.3942, 0, 0], ["Zr", "3g", 0.7606, 0, 0.5], ["Cr", "1a", 0, 0, 0], ["Bi", "2d", "1/3", "2/3", 0.5]], "relaxed_in": "r²SCAN", "starting_structure": "a calculated one from the Open Quantum Materials Database"}, "values": {"filled_shells": {"Zr 4d": {"electrons_per_atom": 3.1, "centre_eV": -1.56, "lower_mark_eV": -3.9, "upper_mark_eV": -0.3}, "Cr 3d": {"electrons_per_atom": 5.0, "centre_eV": -1.96, "lower_mark_eV": -2.6, "upper_mark_eV": -0.7}, "Bi 6s": {"electrons_per_atom": 1.6, "centre_eV": -11.76, "lower_mark_eV": -12.2, "upper_mark_eV": -10.0}, "Bi 6p": {"electrons_per_atom": 3.7, "centre_eV": -3.49, "lower_mark_eV": -4.9, "upper_mark_eV": -1.5}}, "states_at_the_fermi_level_per_eV_per_atom": 0.67, "mean_states_per_eV_per_atom_in_ranges_from_the_fermi_level": {"−1.5 to 0 eV": 1.08, "−0.3 to 0 eV": 0.77, "0 to 0.3 eV": 0.58, "0 to 1.5 eV": 0.79}, "shares_at_the_fermi_level_percent": {"Zr 4d": 79, "Cr 3d": 10, "Bi 6p": 3, "the rest": 9}, "states_at_the_fermi_level_per_eV_per_atom_of_its_element": {"Zr 4d": 0.8, "Cr 3d": 0.6, "Bi 6s": 0.004, "Bi 6p": 0.077}}, "ground_state": {"method": "r²SCAN", "program": "our DFT code", "energy_above_hull_meV_per_atom": 4, "magnetic_order": "ferromagnetic", "kind_of_order_is_decided_in_this_method": false}, "notes_on_the_results": {"notes": ["Within 1.5 eV of the Fermi level the density of states, per eV and atom and averaged over about 0.1 eV, is highest (1.58) at −1.35 eV. It stays above half of that from −1.73 to −0.18 eV, which reaches beyond those 1.5 eV. Within 1.5 eV of the Fermi level it is lowest (0.56) at +0.15 eV.", "The remaining notes are on the crystal's structure and ground state.", "The magnetic order is undecided, since the lowest states are too close to rank with confidence."]}, "run_times": {"this_property": ["Our DFT code, r²SCAN single point with density of states, 2 runs (9 atoms, 1,700-point k-mesh for the density of states, spin-polarised): 56 s (225 k-points) and 1.8 min (896 k-points) on 16 vCPUs (AMD EPYC)."]}}